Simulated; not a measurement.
{"formula": "AgV2(P2O7)2", "space_group": "P-1", "property": "electric field gradients and quadrupole couplings", "method": {"name": "r²SCAN+U (U = 1 eV on V)", "program": "dft", "known_error": "In our tests on 74 crystals, none a known magnet or with a U, 83 quadrupole couplings lay typically 10% from the measured ones, but small ones can be far off, and in four salts with nearly degenerate d orbitals Fe's Mössbauer splittings were mostly 1.6 to 3 times too large."}, "notes": ["The gradients are for atoms at rest. Vzz is the tensor's principal value of largest size. A coupling is the size of eQVzz/h, for the isotope's tabulated quadrupole moment Q (Stone, IAEA, INDC(NDS)-0833, 2021). A site's number counts its element's sites in the structure's order.", "The gradients are those of the magnetic state, whose order, uneven filling of the orbitals or slight distortion can give a site a gradient or an asymmetry that the structure's symmetry forbids. Where it makes a site's atoms differ, the largest is given. An NQR line leaves out the hyperfine field of that order, which would split it.", "The remaining notes are on the crystal's structure and ground state.", "In our tests on oxides, the gap in r²SCAN with a U missed measured ones by 0.5 eV on average, and was about as often too wide as too narrow.", "r²SCAN+U can choose the wrong magnetic order, or give one to a crystal that really has none."], "caution": "Some of these results are doubtful; see the notes after them.", "structure": {"cell": {"a": 4.79, "b": 6.894, "c": 8.062, "alpha": 90.46, "beta": 93.91, "gamma": 105.08}, "sites": [["Ag", "1a", 0, 0, 0], ["V", "1b", 0, 0, 0.5], ["V", "1e", 0.5, 0.5, 0], ["P", "2i", 0.0044, 0.6227, 0.7518], ["P", "2i", 0.3845, 0.7687, 0.2999], ["O", "2i", 0.0973, 0.7969, 0.6385], ["O", "2i", 0.1577, 0.3248, 0.1034], ["O", "2i", 0.1882, 0.9091, 0.3144], ["O", "2i", 0.2216, 0.5496, 0.3588], ["O", "2i", 0.2543, 0.5387, 0.8077], ["O", "2i", 0.3505, 0.1746, 0.5747], ["O", "2i", 0.4568, 0.7528, 0.1218]], "relaxed_in": "r²SCAN+U (U = 1 eV on V)", "starting_structure": "a guess, made by putting other elements into another crystal's structure, and relaxing or resizing it with learned potentials"}, "values": {"sites": {"Ag": {"Vzz_1e21_V_per_m2": -11.1, "asymmetry": 0.61}, "V1": {"Vzz_1e21_V_per_m2": 6.46, "asymmetry": 0.2, "Vzz_axis": "at 14° to its shortest bond (to O)", "isotope": "51V", "quadrupole_coupling_size_MHz": 8.12, "highest_NQR_line_MHz": 1.73}, "V2": {"Vzz_1e21_V_per_m2": -7.78, "asymmetry": 0.46, "Vzz_axis": "at 79° to its shortest bond (to O)", "isotope": "51V", "quadrupole_coupling_size_MHz": 9.78, "highest_NQR_line_MHz": 2.05}, "P1": {"Vzz_1e21_V_per_m2": 4.69, "asymmetry": 0.38}, "P2": {"Vzz_1e21_V_per_m2": 4.54, "asymmetry": 0.73}, "O1": {"Vzz_1e21_V_per_m2": 10.2, "asymmetry": 0.22, "isotope": "17O", "quadrupole_coupling_size_MHz": 6.33, "highest_NQR_line_MHz": 1.88}, "O2": {"Vzz_1e21_V_per_m2": 8.44, "asymmetry": 0.81, "isotope": "17O", "quadrupole_coupling_size_MHz": 5.22, "highest_NQR_line_MHz": 1.43}, "O3": {"Vzz_1e21_V_per_m2": 9.36, "asymmetry": 0.28, "isotope": "17O", "quadrupole_coupling_size_MHz": 5.8, "highest_NQR_line_MHz": 1.71}, "O4": {"Vzz_1e21_V_per_m2": 13.1, "asymmetry": 0.54, "isotope": "17O", "quadrupole_coupling_size_MHz": 8.09, "highest_NQR_line_MHz": 2.31}, "O5": {"Vzz_1e21_V_per_m2": 9.31, "asymmetry": 0.06, "isotope": "17O", "quadrupole_coupling_size_MHz": 5.77, "highest_NQR_line_MHz": 1.73}, "O6": {"Vzz_1e21_V_per_m2": 9.81, "asymmetry": 0.07, "isotope": "17O", "quadrupole_coupling_size_MHz": 6.07, "highest_NQR_line_MHz": 1.82}, "O7": {"Vzz_1e21_V_per_m2": 8.68, "asymmetry": 0.31, "isotope": "17O", "quadrupole_coupling_size_MHz": 5.38, "highest_NQR_line_MHz": 1.58}}}, "ground_state": {"method": "r²SCAN+U", "program": "dft", "energy_above_hull_meV_per_atom": 0, "magnetic_order": "ferromagnetic", "kind_of_order_is_decided_in_this_method": false}, "notes_on_the_results": {"notes": ["By Löwdin's projections, V1's d orbitals hold 3.03 electrons, and dxy + dx²−y² − (dxz + dyz)/2 − dz² is +0.59, with z along the axis of Vzz; V2's d orbitals hold 3.15 electrons, and dxy + dx²−y² − (dxz + dyz)/2 − dz² is −0.66, with z along the axis of Vzz. These counts move charge from anions to cations, so they compare only between sites with like neighbours, and to about 0.03 electron. A positive imbalance makes Vzz more positive, but uneven p orbitals, which aren't counted, often outweigh it.", "Where the asymmetry is near 1, Vzz's sign and axis say little.", "The remaining notes are on the crystal's structure and ground state.", "The magnetic order is undecided, since the lowest states are too close to rank with confidence.", "The electrons with a U may settle in several states, and this is the lowest that a search found in this cell."]}, "run_times": {"this_property": ["r²SCAN+U single point with electric field gradients (21 atoms, 192 k-points, spin-polarised): 53 s on 16 vCPUs (AMD EPYC).", "r²SCAN+U single point (21 atoms, 192 k-points, spin-polarised): 1.7 min on 16 vCPUs (AMD EPYC).", "Together these used 41 vCPU-minutes."]}}